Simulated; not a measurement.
{"formula": "Cs2IF7", "space_group": "C2/c", "property": "refractive index and optical absorption", "method": {"name": "r²SCAN by independent particles, moved to HSE06's gap, without excitons, local fields, phonons or spin–orbit coupling", "program": "dft", "known_error": "In our tests on 54 crystals with direct gaps over 1.2 eV, it missed the refractive index measured below the gap by 3% on average, while Abbe numbers were about a quarter too high, and absorption near the edge was often only half the measured."}, "notes": ["If p, d or f levels of I form a band edge, spin–orbit coupling mixes them, which can brighten a weak or forbidden transition, though not one that parity forbids, and can shrink the spread between polarisations.", "The onsets rest on HSE06's gap, which is too narrow in such halides, and leave out excitons, which lower a real edge and so take back part of that error. In our tests on five, that gap lay from 1.5 eV under the measured edge of absorption to 0.3 above it.", "The remaining notes are on the crystal's structure and ground state.", "The gap of a halide in r²SCAN is typically 25 to 35% too narrow, by our tests.", "With spin–orbit coupling a gap in r²SCAN is usually too narrow, so it needn't be nearer the real one than the gap without."], "caution": "Some of these results are doubtful; see the notes after them.", "structure": {"cell": {"a": 15.366, "b": 6.996, "c": 9.557, "beta": 131.59}, "sites": [["Cs", "8f", 0.1709, 0.0275, 0.2431], ["I", "4e", 0, 0.5428, 0.25], ["F", "4e", 0, 0.8298, 0.25], ["F", "8f", 0.0742, 0.3806, 1.0115], ["F", "8f", 0.1051, 0.2963, 0.4157], ["F", "8f", 0.154, 0.3948, 0.8229]], "relaxed_in": "r²SCAN", "starting_structure": "a calculated one from the Alexandria database"}, "values": {"refractive_index_at_long_wavelengths": 1.65, "electronic_permittivity": 2.71, "refractive_index_at_589_nm": 1.67, "refractive_index_at_589_nm_by_polarisation": {"at 17° from c": 1.65, "along b": 1.68, "at 59° from a": 1.69}, "birefringence_at_long_wavelengths": 0.043, "birefringence_at_589_nm": 0.04, "abbe_number": 33, "onset_of_direct_absorption_at_1_per_μm_eV": 5.02, "onset_above_band_gap_eV": 0.02, "onset_of_direct_absorption_at_10_per_μm_eV": 5.03, "direct_absorption_at_589_nm_per_μm": 0, "efficiency_of_an_ideal_solar_cell_0.5_μm_thick_by_direct_absorption_percent": 0.0}, "ground_state": {"method": "r²SCAN", "program": "dft", "energy_above_hull_meV_per_atom": 0, "magnetic_order": "none"}, "notes_on_the_results": {"notes": ["Every transition is moved up by 0.92 eV, which makes the least direct gap 5.02 eV, as in HSE06. The band gap in HSE06 is 5.00 eV, and without phonons nothing is absorbed between the two.", "The transition across r²SCAN's least direct gap, at Γ, is weak: its Kane energy 2|p|²/m is 0.83 eV, as a mean over polarisations. The first transition at that point whose mean Kane energy is 1 eV or more lies 1.27 eV higher. But absorption is strong just above that gap, so the transition across the least direct gap doesn't describe the edge.", "Some polarisation reaches 1 per μm at 5.02 eV, and at 5.24 eV all of them do, a spread of 0.22 eV. The first polarisation lies at 13° from c and the last at 63° from c, 76° apart.", "Up to 12 eV, the mean ε₂, smoothed by 0.1 eV, has 7 peaks, of which the lowest in energy and the most prominent are 2.2 at 5.2 eV, 3.4 at 6.2 eV, 4.7 at 6.7 eV and 3.7 at 8.9 eV.", "Spin–orbit coupling, which is left out, narrows the least direct gap by 0.19 eV, and may move the onsets by as much.", "The remaining notes are on the crystal's structure and ground state.", "The crystal's relaxation moved far from the starting structure."]}, "run_times": {"this_property": ["HSE06 single point with band energies (20 atoms, 16 k-points, bands at 5 k-points): 45 s on 16 vCPUs (Intel Xeon).", "r²SCAN single point with independent-particle optics (20 atoms, 45 k-points, 159 bands, k·p interpolation between the k-points): 2.3 min on 4 vCPUs (Intel Xeon).", "r²SCAN single point with independent-particle optics (20 atoms, 45 k-points, 1 k-point for the optics, 40 empty bands): 58 s on 4 vCPUs (Intel Xeon).", "Together these used 25 vCPU-minutes."]}}